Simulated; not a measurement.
{"formula": "Zr6ZnC4", "space_group": "Cmcm", "property": "plasma frequency and Fermi velocity", "method": {"name": "r²SCAN", "program": "The DFT code and BoltzTraP2 26.3.1", "known_error": "In our tests on 28 metals, its plasma frequencies missed the measured ones by 13% in the median and were mostly too high, most of all in the magnets Fe and FeSn, at 1.7 and 2.6 times the measured."}, "notes": ["BoltzTraP2 interpolated the bands from 309 irreducible k-points. The sums over the Fermi surface are at 300 K, without spin–orbit coupling. The plasma frequency is Drude's, unscreened. All electrons are taken to have one mean free path λ, which isn't calculated. Correlations that make electrons heavier are left out."], "structure": {"cell": {"a": 3.383, "b": 11.201, "c": 17.651}, "sites": [["Zr", "4a", 0, 0, 0], ["Zr", "4c", 0, 0.152, 0.25], ["Zr", "8f", 0, 0.2749, 0.5778], ["Zr", "8f", 0, 0.4626, 0.1507], ["Zn", "4c", 0, 0.8412, 0.25], ["C", "8f", 0, 0.0892, 0.1226], ["C", "8f", 0, 0.3613, 0.04]], "relaxed_in": "r²SCAN", "starting_structure": "a calculated one from the Alexandria database"}, "values": {"plasma_frequency_eV": 2.53, "rms_fermi_velocity_1e5_m_per_s": 3.01, "resistivity_times_mean_free_path_1e-16_ohm_m2": 25.8, "lowest_plasma_frequency_eV": 1.81, "highest_plasma_frequency_eV": 3.17, "resistivity_times_mean_free_path_along_best_axis_1e-16_ohm_m2": 17.8, "resistivity_times_mean_free_path_along_worst_axis_1e-16_ohm_m2": 40.2}, "ground_state": {"method": "r²SCAN", "program": "dft", "energy_above_hull_meV_per_atom": 9, "magnetic_order": "none"}, "notes_on_the_results": {"notes": ["The plasma frequency is 3.17 eV along a, 2.41 along b and 1.81 along c, with a root mean square of 2.53. On their own k-mesh, these sums have 0.41 states per eV and atom at the Fermi level.", "The resistivity times λ is 17.8 × 10⁻¹⁶ Ω m² along a, 28.5 along b and 40.2 along c, with a harmonic mean of 25.8."]}, "run_times": {"this_property": ["r²SCAN single point with band energies, 5 runs (22 atoms, 160 k-points): from 18 s (bands at 54 k-points) to 57 s (bands at 320 k-points) on 16 vCPUs (AMD EPYC), summing to 3.4 min.", "BoltzTraP2, band interpolation and Boltzmann transport, 3 runs (22 atoms, 8 bands): from 2 s (54 irreducible k-points) to 4 s (309 irreducible k-points) on 4 vCPUs (AMD EPYC), summing to 8 s.", "Together these used 55 vCPU-minutes."]}}